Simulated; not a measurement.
{"formula": "NaNb2WO8", "space_group": "P-1", "property": "magnetic ground state among collinear orders", "method": {"name": "r²SCAN+U (U = 3 eV on W)", "program": "dft", "known_error": "On oxides and halides with a U in our tests, it told rightly whether a magnet has a net moment or is an antiferromagnet in 158 of 184, missed measured ordered moments by 0.3 μB on average, and gave an order to 10 of 11 that really have none. Its competing phases and elements may have used any of our builds. Put on one zero, their energies agreed within 0.13 meV per atom in nine of ten, but about one magnetic run in fifty ended in another state."}, "notes": ["The moments are spins alone, and a site's is that within a sphere whose radius is about 0.4 of its atom's shortest bond. That holds only a third to three quarters of a 4d or 5d ion's spin.", "The values with spin–orbit coupling rest on a further run, with no atom moved and the spins started along c. All the others leave it out.", "The crystal's structure is within 0.1 Å of space group C2/m.", "The gap in r²SCAN+U may be too narrow, but a U on Mo or W can also open a gap in a crystal that is really a metal.", "The magnetic orders were compared without spin–orbit coupling, which is strong on W, and can change which is lowest.", "A U can give moments to a compound with one d electron that really has none, as it does the metal SrVO₃, and VO₂, whose ions really pair.", "With a U, an order of the d orbitals can distort a crystal far more than it really does."], "caution": "Some of these results are doubtful; see the notes after them.", "structure": {"cell": {"a": 4.764, "b": 4.769, "c": 6.291, "alpha": 90.47, "beta": 90.52, "gamma": 91.74}, "sites": [["Na", "1a", 0, 0, 0], ["Nb", "2i", 0.4853, 0.5292, 0.7573], ["W", "1b", 0, 0, 0.5], ["O", "2i", 0.2061, 0.2055, 0.7096], ["O", "2i", 0.2143, 0.2082, 0.2807], ["O", "2i", 0.298, 0.6978, 0.5025], ["O", "2i", 0.3223, 0.6809, 0.0015]], "relaxed_in": "r²SCAN+U (U = 3 eV on W)", "starting_structure": "a calculated one from the Alexandria database"}, "values": {"magnetic_order": "antiferromagnetic", "kind_of_order_is_decided_in_this_method": true, "net_moment_μB_per_formula_unit": 0.0, "site_moments_μB": {"W": [0.39, -0.39]}, "with_spin_orbit": {"sizes_of_spin_moments_μB": {"W": 0.37}}, "without_it_on_the_same_k_points": {"sizes_of_spin_moments_μB": {"W": 0.39}}, "list_of_orders_from_another_structure_or_filling": [{"order": "the ground state's order (spins opposed in half of the W–W pairs at 4.76 Å and all at 6.30 Å)", "energy_meV_per_magnetic_atom": -25}, {"order": "spins opposed in half of the W–W pairs at 4.76 Å and none at 6.30 Å", "energy_meV_per_magnetic_atom": -25}, {"order": "spins opposed in all of the W–W pairs at 4.76 Å and all at 6.30 Å", "energy_meV_per_magnetic_atom": -4.9}, {"order": "spins opposed in all of the W–W pairs at 4.76 Å and none at 6.30 Å", "energy_meV_per_magnetic_atom": -3.9}, {"order": "parallel spins", "energy_meV_per_magnetic_atom": 0}]}, "ground_state": {"method": "r²SCAN+U", "program": "dft", "energy_above_hull_meV_per_atom": 59}, "notes_on_the_results": {"notes": ["By their coarse meshes of k-points, the list's energies can be several meV off.", "The crystal's relaxation began in space group C2/m with 12 atoms in the primitive cell, and didn't keep that symmetry.", "Spins are opposed in half of the W–W pairs at 4.77 Å and in all at 6.29 Å. The spins form alternating (0 1 −1) layers, 3.8 Å apart.", "This is the lowest state found from 12 collinear starts. The list's distances and energies, per W, are from rougher runs with fewer k-points, on the structure to which parallel spins first relaxed. With the two compared states relaxed and with the full k-points, this state lies 3.1 meV per W below parallel spins. The list leaves out further states, from −0.9 up. In the list, the state at 0 is a metal.", "Parallel spins gain 63 meV per W by a distortion that changes the crystal's symmetry, to which an opposed order led, and the comparison allows for that.", "The list is from before parallel spins gained 63 meV per W, so its differences hold much of that gain, and aren't couplings of the spins.", "The electrons with a U may settle in several states, and this is the lowest that a search found in this cell. The orbitals with a U have less symmetry than the starting structure, and the atoms were free to follow."]}}